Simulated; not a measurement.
{"formula": "Ag2CoTi2S6", "space_group": "C2/m", "property": "magnetic ground state among collinear orders", "method": {"name": "r²SCAN", "program": "dft", "known_error": "On insulators without a U in our tests, it told rightly whether a magnet has a net moment or is an antiferromagnet in 124 of 135, missed measured ordered moments by 0.4 μB on average, and gave an order to 9 of 22 that really have none. Its competing phases and elements may have used any of our builds. Put on one zero, their energies agreed within 0.13 meV per atom in nine of ten, but about one magnetic run in fifty ended in another state."}, "notes": ["The moments are spins alone, and a site's is that within a sphere whose radius is about 0.4 of its atom's shortest bond."], "caution": "Some of these results are doubtful; see the notes after them.", "values": {"magnetic_order": "antiferromagnetic", "kind_of_order_is_decided_in_this_method": true, "net_moment_μB_per_formula_unit": 0.0, "site_moments_μB": {"Ti": [0.38, -0.38]}, "list_of_orders": [{"order": "the ground state's order (spins opposed in half of the Ti–Ti pairs at 3.63 Å and none at 7.26 Å)", "energy_meV_per_magnetic_atom": -1.7}, {"order": "spins opposed in half of the Ti–Ti pairs at 3.63 Å and all at 7.26 Å", "energy_meV_per_magnetic_atom": -1.5}, {"order": "parallel spins", "energy_meV_per_magnetic_atom": 0}, {"order": "spins opposed in none of the Ti–Ti pairs at 3.63 Å and all at 7.26 Å", "energy_meV_per_magnetic_atom": 0.1}]}, "structure": {"cell": {"a": 5.884, "b": 10.367, "c": 7.259, "beta": 96.84}, "sites": [["Ag", "4g", 0, 0.1488, 0], ["Co", "2c", 0, 0, 0.5], ["Ti", "4h", 0, 0.3527, 0.5], ["S", "4i", 0.3417, 0, 0.7015], ["S", "8j", 0.1252, 0.1606, 0.322]], "relaxed_in": "r²SCAN", "starting_structure": "a calculated one from the Alexandria database"}, "ground_state": {"method": "r²SCAN", "program": "dft", "energy_above_hull_meV_per_atom": 70}, "notes_on_the_results": {"notes": ["By their coarse meshes of k-points, the list's energies can be several meV off.", "Spins are parallel out to 3.05 Å, and opposed in half of the Ti–Ti pairs at 3.63 Å. The spins form (110) layers 1.5 to 3.6 Å apart, two up and two down.", "This is the lowest state found from 18 collinear starts. The list's distances and energies, per Ti, are from rougher runs with fewer k-points, on the structure relaxed from parallel spins. With the full k-points, and relaxed only where that promised a gain, this state lies 1.7 meV per Ti below parallel spins. Relaxing this order promised next to no gain, so its structure is the one to which the parallel start relaxed. The list leaves out further states, from +0.2 up.", "Without a U, the gap in r²SCAN of a compound with moments on an open d shell can be several times too narrow."]}}